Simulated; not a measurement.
{"formula": "KAgMnBr6", "space_group": "P312", "property": "relaxed structure and formation energy", "method": {"name": "r²SCAN+U+rVV10 (U = 1.7 eV on Mn)", "program": "dft", "known_error": "On oxides and halides with a U in our tests, it missed measured formation enthalpies by 0.03 eV per atom and volumes by 2% on average. Its competing phases and elements may have used any of our builds. Put on one zero, their energies agreed within 0.13 meV per atom in nine of ten, but about one magnetic run in fifty ended in another state."}, "notes": ["A learned potential took the relaxation's first steps, and DFT finished it. No distortion of lower symmetry was looked for, except any that an order of spins or orbitals brings, so the crystal may be unstable against one.", "The hull is built from a list of measured and predicted phases of these elements, in the same method. Most of those were relaxed by a learned potential and then loosely by DFT, which in a few left the potential's cell as it was.", "The energies of the metals with a U, and of O₂, F₂ and Cl₂, each have a shift that is fitted to measured formation enthalpies.", "The formation energy is relative to bcc K, fcc Ag, Mn's fitted energy and solid Br₂.", "Our list of phases has no other structure of this formula, so none was compared.", "Its gap is called direct or indirect in the zone of the magnetic cell, which is twice as large as the crystal's primitive cell and folds its bands.", "r²SCAN+U+rVV10 can choose the wrong magnetic order, or give one to a crystal that really has none."], "caution": "Some of these results are doubtful; see the notes after them.", "values": {"formation_energy_eV_per_atom": -0.889, "energy_above_hull_meV_per_atom": 94, "band_gap_eV": 0.14, "gap_is_direct": false, "least_direct_gap_eV": 0.21, "density_g_per_cm3": 3.98, "volume_Å3_per_atom": 31.57, "magnetic_order": "antiferromagnetic", "kind_of_order_is_decided_in_this_method": true, "net_moment_μB_per_formula_unit": 0.0, "dimensions_of_bonding": 3, "is_polar": false, "nearest_neighbours_Å": {"Mn–Br": 2.64, "Ag–Br": 2.67, "K–Br": 3.22}, "neighbours": {"K": "6 Br at 3.22 Å [KBr₆ octahedron]", "Ag": "6 Br at 2.67 Å [AgBr₆ octahedron, angles 83 to 99°]", "Mn": "6 Br at 2.64 Å [MnBr₆ octahedron, angles 84 to 99°]", "Br": "1 Mn at 2.64 Å, 1 Ag at 2.67 Å (Mn–Br–Ag 96°) and 1 K at 3.22 Å"}, "shortest_distances_of_other_pairs_Å": {"Ag–Mn": 3.96}, "lowest_mixture_of_other_formulas": [{"formula": "KBr3", "space_group": "Pnma", "share_of_atoms": 0.333, "formation_energy_eV_per_atom": -1.036, "structure_is_by_analogy": true}, {"formula": "MnBr2", "space_group": "P-3m1", "share_of_atoms": 0.333, "formation_energy_eV_per_atom": -1.259, "structure_is_from": "the Materials Project"}, {"formula": "Ag3Br4", "space_group": "C2/m", "share_of_atoms": 0.194, "formation_energy_eV_per_atom": -0.397, "structure_is_by_analogy": true}, {"formula": "KAgBr3", "space_group": "Pnma", "share_of_atoms": 0.139, "formation_energy_eV_per_atom": -1.013, "structure_is_from": "Alexandria"}], "energy_above_that_mixture_meV_per_atom": 94}, "structure": {"cell": {"a": 6.861, "c": 6.97}, "sites": [["K", "1a", 0, 0, 0], ["Ag", "1d", "1/3", "2/3", 0.5], ["Mn", "1f", "2/3", "1/3", 0.5], ["Br", "6l", 0.3773, 0.0035, 0.7221]], "relaxed_in": "r²SCAN+U+rVV10 (U = 1.7 eV on Mn)", "before_relaxation": {"source": "a calculated one from the Alexandria database", "space_group": "P312", "cell": {"a": 7.097, "c": 7.018}, "sites": [["K", "1a", 0, 0, 0], ["Ag", "1d", "1/3", "2/3", 0.5], ["Mn", "1f", "2/3", "1/3", 0.5], ["Br", "6l", 0.3946, 0.0409, 0.706]]}}, "notes_on_the_results": {"notes": ["Through its 6 Br, Ag shares edges with 3 Mn. Through its 6 Br, Mn shares edges with 3 Ag. That count leaves out K.", "Occupations of the d shells' natural orbitals, out of 1 for each spin, with U = 1.7 eV on Mn: Mn, majority 1.00 × 3, 0.96 × 2 and minority 0.12 × 2, 0.03 × 3.", "The electrons with a U may settle in several states, and this is the lowest that a search found in this cell.", "The crystal has moments on Ag, which has no U, and in our tests on such compounds so narrow a gap in r²SCAN+U+rVV10 was typically a seventh of HSE06's."]}, "run_times": {"relaxation_and_ground_state": ["The learned potential PET-OMat, first guess at the structure, which DFT may not use (9 atoms): 9 s on 4 vCPUs (Intel Xeon).", "r²SCAN+U+rVV10 single point, 12 runs (spin-polarised): from 17 s (9 atoms, 5×5×5 k-mesh, light settings) to 37 s (9 atoms, 4×4×4 k-mesh) on 4 vCPUs (Intel Xeon), summing to 5.7 min.", "r²SCAN+U+rVV10 single point, 13 runs (spin-polarised): from 10 s (9 atoms, 81 k-points, light settings) to 67 s (36 atoms, 48 k-points, light settings) on 16 vCPUs (Intel Xeon), summing to 4.8 min.", "r²SCAN+U+rVV10 search for the lowest filling of the orbitals, 2 runs (12 k-points, spin-polarised, light settings): 28 s (9 atoms) and 33 s (18 atoms) on 4 vCPUs (Intel Xeon).", "r²SCAN+U+rVV10 relaxation, 2 runs (9 atoms, spin-polarised): 17 s (150 k-points, 2 steps) and 37 s (80 k-points, 9 steps) on 16 vCPUs (Intel Xeon).", "r²SCAN+U+rVV10 single point, 3 runs (18 atoms, spin-polarised, light settings): from 35 s (75 k-points) to 2.0 min (96 k-points) on 16 vCPUs (Intel Xeon), summing to 3.8 min.", "r²SCAN+U+rVV10 single point with band energies, 3 runs (18 atoms, 196 k-points, spin-polarised): from 22 s (bands at 27 k-points) to 85 s (bands at 42 k-points) on 16 vCPUs, summing to 2.6 min.", "Together these used 3.7 vCPU-hours."]}}